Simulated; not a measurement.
{"material": "amorphous Lu₁O₁.₀₉N₀.₂₇ on 4H-SiC", "family": "amorphous insulators on GaN and silicon carbide", "design": {"channel": "4H-SiC", "host": "Lu", "guest": null, "share": 0.2, "nitrogen": 0.2}, "what": "one cell of amorphous Lu₁O₁.₀₉N₀.₂₇", "formula": "Lu44N12O48", "method": "Quenched from the melt with the learned potential PET-MAD, which also gave the vibrations, and relaxed with its cell in r²SCAN (our DFT code). The gap with vibrations is from one snapshot, so its difference from the gap at rest is noisy. A gap is at Γ. It passes over one filled level for every 20 anions, and up to as many empty ones that are spread over fewer than ten atoms. The optical permittivity is from r²SCAN in VASP.", "check_against_measurements": {"summary": "Barriers for holes were compared with 18 photoemission values from three groups, mostly of simple oxides on GaN. A change of insulator within one group's values was 0.63 eV off, against 1.03 eV for predicting no change, but among the metal oxides alone it was hardly better than predicting no change. Barriers for electrons failed the same check (1.6 eV off, no better than no change), and oxynitrides, the interface's own dipole and the other properties are unchecked.", "properties": {"barrier for holes": {"bar": "missed, with an error in a change of 0.63 eV, where 0.5 was allowed and predicting no change gives 1.03", "least_change_taken_as_resolved": "0.65 eV"}}, "failed": {"barrier for electrons": "an error in a change of 1.63 eV, against a bar of 0.50 and 1.60 for predicting no change"}}, "known_limit": "Against 12 measured cases on GaN and SiC, ten of this method's conduction edges were within about 0.8 eV, as often high as low. MgO's was about 3 eV too low, and that of an oxide of Al and Ti 1.5 eV too high. So a change in the barrier for electrons between insulators was no better than predicting none.", "caveats": ["By our own rule, a cell is partly crystallised if its cations' strongest Bragg peak is over half a perfect crystal's. Glassy ones have 0.15 to 0.4 of it, and some lie between.", "The hybrid's gaps of these glasses can miss those of real films by about 2 eV either way. Silica's is 9.9 eV against a measured 8.9 (Afanas'ev and Stesmans, 2000), and MgO's barriers on GaN are 2.3 eV for holes and 0.1 for electrons, against a measured 1.2 and 2.8 (Supardan and colleagues, 2019)."], "quench_ps": 13.8, "partly_crystallised": false, "density_g_cm3": 9.566, "optical_permittivity_zz": 4.204, "gap_ev": {"r2scan": 2.368, "hse06": 3.147, "dielectric_dependent_pbe0": 3.776, "dielectric_dependent_pbe0_with_vibrations": 3.489}, "cations": {"Lu": {"anions_around": 5.977, "median_bond_angstrom": 2.253}}, "largest_force_left_ev_angstrom": 0.031, "structure_from_learned_potential": {"lattice_angstrom": [[11.41, 0.0, 0.0], [0.0, 11.41, 0.0], [0.0, 0.0, 11.41]], "sites_fractional": [["Lu", 0.5687, 0.9472, 0.0814], ["Lu", 0.2253, 0.4142, 0.9372], ["O", 0.1333, 0.7642, 0.2656], ["Lu", 0.8649, 0.7808, 0.9041], ["O", 0.3767, 0.5572, 0.1983], ["O", 0.3388, 0.3266, 0.0952], ["N", 0.4634, 0.8259, 0.9857], ["Lu", 0.4829, 0.4552, 0.7959], ["O", 0.2518, 0.049, 0.9187], ["Lu", 0.4967, 0.8256, 0.3794], ["Lu", 0.229, 0.1777, 0.4047], ["O", 0.6353, 0.8539, 0.2445], ["Lu", 0.4652, 0.2141, 0.2352], ["Lu", 0.7025, 0.1672, 0.5826], ["Lu", 0.7234, 0.3181, 0.3318], ["Lu", 0.1173, 0.9046, 0.9458], ["O", 0.8617, 0.1884, 0.1609], ["O", 0.3594, 0.3202, 0.3455], ["O", 0.8276, 0.1442, 0.9241], ["N", 0.3256, 0.2286, 0.5635], ["O", 0.9786, 0.7283, 0.7718], ["Lu", 0.2248, 0.1347, 0.7475], ["Lu", 0.932, 0.29, 0.848], ["O", 0.5666, 0.203, 0.421], ["Lu", 0.2045, 0.6724, 0.4161], ["O", 0.5973, 0.9711, 0.4701], ["N", 0.4289, 0.7472, 0.7496], ["Lu", 0.4965, 0.4599, 0.0793], ["Lu", 0.0334, 0.6711, 0.1267], ["O", 0.3852, 0.8436, 0.2261], ["O", 0.8116, 0.1614, 0.4183], ["O", 0.0831, 0.2843, 0.9746], ["O", 0.1957, 0.7328, 0.006], ["O", 0.8264, 0.0269, 0.6485], ["Lu", 0.9747, 0.1519, 0.6024], ["O", 0.0971, 0.0211, 0.1081], ["Lu", 0.5087, 0.2051, 0.82], ["Lu", 0.2638, 0.6723, 0.83], ["O", 0.8942, 0.523, 0.546], ["O", 0.5798, 0.3105, 0.6663], ["N", 0.5861, 0.3525, 0.929], ["N", 0.3559, 0.749, 0.4855], ["Lu", 0.2321, 0.9414, 0.2623], ["Lu", 0.2086, 0.1667, 0.071], ["O", 0.8811, 0.9713, 0.2596], ["O", 0.5796, 0.0842, 0.9436], ["O", 0.1048, 0.0221, 0.6394], ["Lu", 0.7003, 0.23, 0.0418], ["Lu", 0.7106, 0.0138, 0.3222], ["O", 0.8384, 0.3636, 0.0038], ["O", 0.1634, 0.4884, 0.4045], ["O", 0.0507, 0.2429, 0.46], ["Lu", 0.9818, 0.8455, 0.3691], ["Lu", 0.8975, 0.0068, 0.0666], ["O", 0.3975, 0.4818, 0.6174], ["Lu", 0.9721, 0.1383, 0.3048], ["Lu", 0.6952, 0.8628, 0.5933], ["O", 0.1118, 0.4942, 0.1132], ["N", 0.8539, 0.8181, 0.5086], ["O", 0.9501, 0.9495, 0.862], ["Lu", 0.7378, 0.4414, 0.6499], ["O", 0.8755, 0.4662, 0.7921], ["N", 0.637, 0.5612, 0.7682], ["Lu", 0.7412, 0.7327, 0.1414], ["O", 0.6156, 0.1037, 0.1889], ["O", 0.0949, 0.0153, 0.3722], ["O", 0.3262, 0.0004, 0.4346], ["O", 0.3799, 0.5465, 0.937], ["O", 0.8332, 0.27, 0.6656], ["Lu", 0.9799, 0.8722, 0.6547], ["Lu", 0.36, 0.7159, 0.098], ["Lu", 0.7894, 0.6533, 0.44], ["Lu", 0.0011, 0.5686, 0.7032], ["O", 0.5958, 0.0711, 0.7019], ["N", 0.7394, 0.8882, 0.0174], ["O", 0.2085, 0.8477, 0.7856], ["Lu", 0.474, 0.3529, 0.5001], ["N", 0.6201, 0.7159, 0.4911], ["O", 0.9772, 0.829, 0.0527], ["O", 0.8613, 0.6301, 0.0209], ["O", 0.8865, 0.4029, 0.2912], ["O", 0.6197, 0.6086, 0.046], ["Lu", 0.4516, 0.0788, 0.5451], ["Lu", 0.7346, 0.0108, 0.8331], ["Lu", 0.9768, 0.3548, 0.126], ["Lu", 0.4747, 0.6546, 0.5946], ["N", 0.1665, 0.5152, 0.7789], ["O", 0.7158, 0.8266, 0.7801], ["O", 0.3602, 0.0166, 0.69], ["O", 0.0785, 0.2577, 0.7175], ["N", 0.0995, 0.775, 0.5292], ["O", 0.3148, 0.1047, 0.217], ["Lu", 0.7417, 0.5027, 0.9309], ["Lu", 0.3816, 0.9143, 0.8418], ["N", 0.3299, 0.3016, 0.814], ["O", 0.1147, 0.2609, 0.232], ["Lu", 0.2416, 0.3796, 0.6602], ["Lu", 0.9993, 0.4175, 0.4306], ["Lu", 0.2484, 0.4282, 0.2366], ["Lu", 0.2506, 0.8808, 0.5866], ["O", 0.6671, 0.4267, 0.4685], ["Lu", 0.5772, 0.7224, 0.8677], ["O", 0.6032, 0.3441, 0.1901], ["O", 0.8797, 0.6963, 0.2738]]}, "structure_after_r2scan": {"lattice_angstrom": [[11.216, -0.018, 0.05], [-0.018, 11.632, -0.212], [0.05, -0.212, 11.493]], "sites_fractional": [["Lu", 0.5705, 0.9568, 0.0727], ["Lu", 0.2227, 0.4156, 0.9422], ["O", 0.1098, 0.775, 0.2531], ["Lu", 0.8648, 0.783, 0.8994], ["O", 0.3729, 0.5531, 0.1962], ["O", 0.3444, 0.3198, 0.0988], ["N", 0.4572, 0.8304, 0.9906], ["Lu", 0.4848, 0.4562, 0.7984], ["O", 0.252, 0.0472, 0.9209], ["Lu", 0.4872, 0.8287, 0.3847], ["Lu", 0.2326, 0.1786, 0.4046], ["O", 0.6161, 0.8684, 0.238], ["Lu", 0.4626, 0.2211, 0.2308], ["Lu", 0.708, 0.1626, 0.5834], ["Lu", 0.7241, 0.3191, 0.3339], ["Lu", 0.1198, 0.9017, 0.9448], ["O", 0.8614, 0.1923, 0.1613], ["O", 0.3569, 0.3238, 0.3496], ["O", 0.8313, 0.1442, 0.9245], ["N", 0.329, 0.224, 0.5624], ["O", 0.9853, 0.7266, 0.7665], ["Lu", 0.2254, 0.1297, 0.7558], ["Lu", 0.9327, 0.2855, 0.8492], ["O", 0.5706, 0.2002, 0.4151], ["Lu", 0.2146, 0.691, 0.3881], ["O", 0.6032, 0.9736, 0.4714], ["N", 0.437, 0.7421, 0.7532], ["Lu", 0.4983, 0.4578, 0.0826], ["Lu", 0.0298, 0.673, 0.1163], ["O", 0.3469, 0.8032, 0.2539], ["O", 0.8157, 0.1675, 0.4186], ["O", 0.086, 0.2798, 0.9766], ["O", 0.1943, 0.7271, 0.0036], ["O", 0.8345, 0.0242, 0.6421], ["Lu", 0.9839, 0.1485, 0.5966], ["O", 0.0967, 0.022, 0.1116], ["Lu", 0.5122, 0.2081, 0.82], ["Lu", 0.2649, 0.6685, 0.8295], ["O", 0.8974, 0.5187, 0.5536], ["O", 0.5845, 0.3068, 0.666], ["N", 0.5882, 0.3546, 0.931], ["N", 0.3574, 0.7434, 0.4974], ["Lu", 0.2209, 0.9426, 0.2591], ["Lu", 0.2091, 0.1657, 0.0733], ["O", 0.8726, 0.9773, 0.2602], ["O", 0.5828, 0.0888, 0.94], ["O", 0.1072, 0.0207, 0.6444], ["Lu", 0.7006, 0.2321, 0.0412], ["Lu", 0.6981, 0.0262, 0.3192], ["O", 0.839, 0.3655, 0.0071], ["O", 0.156, 0.5126, 0.3867], ["O", 0.0595, 0.2527, 0.4627], ["Lu", 0.969, 0.8466, 0.3661], ["Lu", 0.8955, 0.0064, 0.0672], ["O", 0.3992, 0.476, 0.6225], ["Lu", 0.9717, 0.1429, 0.3031], ["Lu", 0.6941, 0.8614, 0.5896], ["O", 0.111, 0.4929, 0.1092], ["N", 0.8544, 0.8038, 0.5136], ["O", 0.9523, 0.9477, 0.8633], ["Lu", 0.7408, 0.4342, 0.6537], ["O", 0.8766, 0.458, 0.7987], ["N", 0.6435, 0.5583, 0.7746], ["Lu", 0.7315, 0.7408, 0.1417], ["O", 0.6154, 0.113, 0.1821], ["O", 0.0943, 0.0267, 0.3733], ["O", 0.3355, 0.9879, 0.4339], ["O", 0.3786, 0.5463, 0.9405], ["O", 0.8381, 0.2642, 0.6691], ["Lu", 0.983, 0.8673, 0.6482], ["Lu", 0.3628, 0.7076, 0.0946], ["Lu", 0.7864, 0.6448, 0.4398], ["Lu", 0.9982, 0.5608, 0.7133], ["O", 0.602, 0.0718, 0.7024], ["N", 0.7382, 0.8904, 0.0144], ["O", 0.2141, 0.8428, 0.7858], ["Lu", 0.475, 0.3477, 0.5036], ["N", 0.6168, 0.718, 0.4845], ["O", 0.9768, 0.8307, 0.0486], ["O", 0.8557, 0.6388, 0.0158], ["O", 0.8886, 0.4057, 0.2965], ["O", 0.612, 0.6122, 0.0538], ["Lu", 0.4527, 0.078, 0.5464], ["Lu", 0.7413, 0.0125, 0.8266], ["Lu", 0.9766, 0.354, 0.1285], ["Lu", 0.4763, 0.6481, 0.593], ["N", 0.1662, 0.5092, 0.784], ["O", 0.7156, 0.8291, 0.7763], ["O", 0.3657, 0.0182, 0.6936], ["O", 0.0813, 0.2517, 0.7207], ["N", 0.1046, 0.799, 0.5042], ["O", 0.317, 0.101, 0.2192], ["Lu", 0.7428, 0.5026, 0.9361], ["Lu", 0.3874, 0.9119, 0.8384], ["N", 0.3312, 0.2994, 0.817], ["O", 0.116, 0.2641, 0.2312], ["Lu", 0.2418, 0.3687, 0.6683], ["Lu", 0.0054, 0.4231, 0.4318], ["Lu", 0.2458, 0.4281, 0.2384], ["Lu", 0.2551, 0.8789, 0.5867], ["O", 0.6674, 0.4286, 0.4728], ["Lu", 0.5828, 0.7232, 0.8678], ["O", 0.6056, 0.3488, 0.1916], ["O", 0.8626, 0.6987, 0.2724]]}, "run_times": ["r²SCAN and HSE06 on the channel's crystal in our DFT code (8 atoms): 8 s on 16 vCPUs (Intel Xeon).", "melt, quench and vibrations of the glass with PET-MAD, 6 runs (104 atoms): 1,142 to 2,724 s each on 4 vCPUs (AMD EPYC, Intel Xeon).", "r²SCAN relaxation of the glass in our DFT code, 6 runs (104 atoms): 261 to 567 s each on 16 vCPUs (AMD EPYC, Intel Xeon).", "levels of the glass in our DFT code, once with HSE06 and twice with dielectric-dependent PBE0, 6 runs (104 atoms): 663 to 1,160 s each on 16 vCPUs (AMD EPYC, Intel Xeon).", "melt and quench of the insulator on the channel with PET-MAD, 10 runs (276 atoms): 730 to 1,706 s each on 16 vCPUs (AMD EPYC, Intel Xeon).", "r²SCAN relaxation of the stack in our DFT code, 10 runs (372 atoms): 313 to 603 s each on 16 vCPUs (AMD EPYC, Intel Xeon)."]}